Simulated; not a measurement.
{"formula": "AgF", "space_group": "Pm-3m", "property": "phonon spectrum", "method": {"name": "harmonic phonons by finite displacements in r²SCAN", "program": "Our DFT code for the forces and phonopy 4.13 for the interpolation, with our own scripts for the force constants and sums", "known_error": "In our tests of r²SCAN, 11 of 136 crystals with a measured structure had an imaginary mode, and in 7 crystals whose lowest mode was at 20i to 73i cm⁻¹, VASP's lay within 9 cm⁻¹ of it."}, "notes": ["The electrons are smeared by 0.15 eV, which weakens any anomaly that comes from the Fermi surface.", "The zone's boundary is listed only where a wave doubles the cell.", "The k-points can move a metal's low modes far: in our tests a denser mesh raised one by half in one metal, and made a large imaginary one real in another.", "A negative frequency is an imaginary one.", "Wavevectors q are in the reciprocal axes of the conventional cell.", "The remaining notes are on the crystal's structure and ground state.", "r²SCAN puts Cu's and Ag's filled d levels too high, so such a compound's gap is typically 1 to 2 eV too narrow, and can close."], "caution": "Some of these results are doubtful; see the notes after them.", "values": {"has_imaginary_modes": null, "highest_frequency_cm-1": 297, "optical_frequencies_at_gamma_cm-1": [152, 152, 152], "frequencies_at_zone_boundary_cm-1": {"M": [25, 86, 86, 104, 238, 238], "X": [45, 45, 79, 79, 141, 290], "R": [100, 100, 100, 155, 155, 155]}, "dispersion_cm-1": {"(ζ, 0, 0)": {"ζ = 0": [0, 0, 0, 152, 152, 152], "ζ = 1/8*": [-6, -6, 59, 145, 145, 210], "ζ = 1/6": [-7, -7, 71, 140, 140, 260], "ζ = 1/4": [7, 7, 100, 126, 126, 280], "ζ = 3/8*": [29, 29, 99, 99, 127, 297], "ζ = 1/2": [45, 45, 79, 79, 141, 290]}, "(ζ, ζ, 0)": {"ζ = 0": [0, 0, 0, 152, 152, 152], "ζ = 1/8": [-8, 35, 66, 139, 168, 248], "ζ = 1/4": [17, 62, 108, 112, 200, 248], "ζ = 3/8*": [30, 79, 101, 106, 223, 244], "ζ = 1/2": [25, 86, 86, 104, 238, 238]}, "(ζ, ζ, ζ)": {"ζ = 0": [0, 0, 0, 152, 152, 152], "ζ = 1/8*": [42, 42, 70, 170, 170, 213], "ζ = 1/4": [63, 63, 103, 171, 171, 231], "ζ = 3/8*": [87, 87, 89, 165, 165, 201], "ζ = 1/2": [100, 100, 100, 155, 155, 155]}}, "density_of_states": {"bin_width_cm-1": 20, "percent_of_modes": [2, 7, 10, 10, 14, 16, 6, 5, 4, 6, 5, 5, 6, 3, 2], "percent_imaginary": 0.2}, "mean_frequency_cm-1": null, "zero_point_energy_meV_per_atom": null, "vibrational_entropy_J_per_K_mol_atoms": null, "isochoric_heat_capacity_J_per_K_mol_atoms": null}, "measured": ["Measured on AgF (NaCl structure, Fm-3m): zone-centre TO phonon 5.1 THz.", "Measured on AgF (Fm-3m): zone-centre TO phonon 176 cm⁻¹ (low temperature)."], "structure": {"cell": {"a": 2.976}, "sites": [["Ag", "1a", 0, 0, 0], ["F", "1b", 0.5, 0.5, 0.5]], "relaxed_in": "r²SCAN", "starting_structure": "a calculated one from the Materials Cloud three-dimensional crystals database, as copied in the data set Massive Atomic Diversity"}, "ground_state": {"method": "r²SCAN", "program": "our DFT code", "energy_above_hull_meV_per_atom": 14, "magnetic_order": "none"}, "notes_on_the_results": {"notes": ["The force constants are from frozen waves at 10 distinct wavevectors, on a superlattice that is at least 11 Å across. One more wave was calculated, where the interpolation was imaginary. One further wave was calculated apart, and the interpolation doesn't use it.", "It isn't settled whether any mode is imaginary. The lowest calculated mode is 8i cm⁻¹ at q = (1/8, 1/8, 0). That mode's stiffness is within the calculation's noise of zero. It has 84% of its kinetic energy on Ag and 16% on F, and moves the atoms mostly across the wavevector.", "The sums over the modes don't count as values, since they need every mode to be real, which is in doubt. With every imaginary mode, which is 0.2% of all, taken as a real one of the same size, the sums over the zone give a mean frequency of 127 cm⁻¹, a zero-point energy of 23.7 meV per atom, and at 298 K an entropy of 42.3 and a heat capacity of 24.0 J/(K·mol of atoms).", "It's calculated as a metal, without LO–TO splitting, so if the real crystal has a gap, the top of each band of modes may be too low.", "The dispersion's lines are in the reciprocal axes of the conventional cell, and run from Γ up to the wave that doubles the primitive cell. A point with * is interpolated, which is least sure for the lowest branches, and can make a real mode imaginary. Here the interpolation may well make the lowest modes too soft.", "The remaining notes are on the crystal's structure and ground state.", "The crystal lies 14 meV per atom above another structure of this formula, one from our own calculations in space group P6_3/mmc."]}, "run_times": {"this_property": ["Our DFT code, r²SCAN single point, 3 runs (2 atoms): from 8 s (8,192 k-points) to 22 s (21,168 k-points) on 4 vCPUs (AMD EPYC), summing to 42 s.", "Our DFT code, r²SCAN single point, 16 runs: from 13 s (2 atoms, 8,192 k-points) to 2.7 min (16 atoms, 1,056 k-points) on 16 vCPUs (AMD EPYC), summing to 14 min.", "phonopy, phonon spectrum and thermal properties from given force constants (2 atoms): 3 s on 4 vCPUs (AMD EPYC).", "phonopy, phonon density of states from given force constants (2 atoms): 2 s on 4 vCPUs (AMD EPYC).", "phonopy, phonon dispersion from given force constants (2 atoms): 1 s on 4 vCPUs (AMD EPYC).", "Together these used 3.7 vCPU-hours."]}}